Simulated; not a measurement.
{"formula": "P2N6H10S", "space_group": "P2_1/c", "property": "spin–orbit splittings at the band edges", "method": {"name": "r²SCAN with spin–orbit coupling", "program": "dft", "known_error": "In our tests on 11 semiconductors with no atom heavier than tellurium, r²SCAN's split-off energies were typically 5% under the measured ones (in Carrier and Wei, arXiv:cond-mat/0403409), while its gaps are usually too narrow, and its spin splittings have had only one test against measurement (Sakano et al., arXiv:1205.3005)."}, "notes": ["The bands, and so the gap, were made self-consistent with spin–orbit coupling, with no atom moved.", "The crystal has an inversion, which with time reversal keeps every level twofold, so no band's spins are split.", "The remaining notes are on the crystal's structure and ground state.", "In a crystal of molecules, the gap in r²SCAN+rVV10 was typically 35 to 45% narrower than by G₀W₀ in our tests."], "structure": {"cell": {"a": 9.954, "b": 7.555, "c": 9.862, "beta": 107.38}, "sites": [["P", "4e", 0.1345, 0.0851, 0.2152], ["P", "4e", 0.3074, 0.6985, 0.6583], ["N", "4e", 0.0125, 0.5631, 0.2424], ["N", "4e", 0.0803, 0.2203, 0.0761], ["N", "4e", 0.1689, 0.6159, 0.6813], ["N", "4e", 0.2995, 0.5895, 0.1267], ["N", "4e", 0.339, 0.6026, 0.523], ["N", "4e", 0.4389, 0.6881, 0.8076], ["H", "4e", -0.0053, 0.1758, -0.0031], ["H", "4e", 0.0186, 0.0389, 0.6769], ["H", "4e", 0.0581, 0.6766, 0.2208], ["H", "4e", 0.1569, 0.242, 0.5329], ["H", "4e", 0.2691, 0.542, 0.0261], ["H", "4e", 0.263, 0.5242, 0.4601], ["H", "4e", 0.2971, 0.4998, 0.2027], ["H", "4e", 0.3993, 0.6631, 0.4693], ["H", "4e", 0.4516, 0.5649, 0.8517], ["H", "4e", 0.4687, 0.2347, 0.7032], ["S", "4e", 0.2975, 0.2078, 0.3538]], "relaxed_in": "r²SCAN+rVV10", "starting_structure": "a calculated one from the Materials Project"}, "values": {"r²SCAN_gap_without_the_coupling_eV": 4.83, "r²SCAN_gap_with_the_coupling_eV": 4.83, "valence_top_at": "Γ", "conduction_bottom_at": "Γ", "valence_spin_splitting_meV": 0, "valence_spin_splitting_coefficient_α_eV_Å": 0, "conduction_spin_splitting_meV": 0, "conduction_spin_splitting_coefficient_α_eV_Å": 0}, "ground_state": {"method": "r²SCAN+rVV10", "program": "dft", "energy_above_hull_meV_per_atom": 0, "magnetic_order": "none"}, "notes_on_the_results": {"notes": ["Without the coupling, neither edge is a threefold level that lies clear of the other bands, so no split-off energy is given."]}, "run_times": {"this_property": ["r²SCAN single point, 2 runs (76 atoms): 9 s (18 k-points) and 29 s (60 k-points) on 16 vCPUs (Intel Xeon).", "r²SCAN single point with band energies, 2 runs (76 atoms, 18 k-points): 8 s (bands at 5 k-points) and 42 s (bands at 68 k-points) on 16 vCPUs.", "r²SCAN+SOC single point with band energies (76 atoms, 18 k-points, with a search for the band edges over many further k-points): 24 s on 16 vCPUs (AMD EPYC).", "Together these used 30 vCPU-minutes."]}}